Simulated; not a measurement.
{"title": "Electromigration barriers: the Ru adatom on RuAl(100)", "crystal": {"formula": "RuAl", "structure": "CsCl type", "space group": "Pm-3m (221)", "r²SCAN conventional cell's edges in Å, and its angles": [2.983, 2.983, 2.983, 90.0, 90.0, 90.0]}, "face": "An ideal cut, bare and relaxed, with no search for a reconstruction or segregation. It has Al outermost. Of this plane's 2 ideal cuts it's the lowest in r²SCAN, at the exact composition. Those cuts are all between whole layers. A face with only part of its top layer wasn't among them, and can be lower.", "method": "Plane-wave PAW DFT, in a periodic slab of 112 atoms, 8.7 Å thick, with its lowest layers held, about 15 Å of vacuum and a dipole correction, at the perfect crystal's lattice at 0 K, with no spin–orbit coupling or zero-point energy. The learned potential PET-MAD proposed the starting structures, and gives none of the values. Structures and vibrations are r²SCAN's, without spin, with 0.25 eV of Gaussian smearing and k-points about 0.19 Å⁻¹ apart. Energies are single points on an interpolated mesh that is twice as fine, extrapolated from 0.15 eV of smearing to none, each with a search for lower electronic and magnetic states at 0.26 Å⁻¹. PBEsol and RPBE take those structures, scaled to their own volumes of the crystal. The smooth cutoff's middle is 450 eV in r²SCAN and 360 eV in the others.", "lab_check": "This method missed its lab check. The main method differed from 11 measured barriers of a metal's own adatom, on faces of Al, Cu, Ir, Rh and W, by 22% on average (9 too high), and gave no value for 1 more. Our limit for passing is 20%. Vacancies, formation energies and compounds' faces are unchecked.", "our_tests": "In r²SCAN, on pure metals, larger slabs moved 47 defects' easiest barriers on average by 5% of their mean size (0.29 eV at most, and 8 by over 10%), their formation energies by 10% (0.22 eV, and 22), and 39 activation energies by 4% (0.28 eV, and 7). Denser k-points moved barriers and activation energies by under 1% on average, and δD's prefactor by up to twofold. Compounds' faces weren't tested so. A search can miss a lower form or route. ", "about": "As this defect travels it carries 1 Ru atom with it. A migration barrier is the highest saddle of the lowest route found on which the defect advances without end, over the lowest form that has the same atoms, which needn't lie on that route. How much it carries depends on its number too, so the activation energy adds its formation energy, with atoms taken from or given to the bulk. That is an effective energy at 300 °C, with the chemical potentials that the bulk's single defects set at the exact composition. δD is its number per area in equilibrium, with its vibrations' entropy, times its diffusion coefficient and an atom's volume, on a terrace with no steps or thermal expansion. Neither δD nor the activation energy is given where it forms for under 0.15 eV in this slab, since a face with so cheap a defect wouldn't stay as it was cut. Rates are from classical harmonic transition-state theory, with the forms in equilibrium with each other, and are poor for barriers under about 0.15 eV. All methods use r²SCAN's vibrations of all the free atoms, in which any mode under 0.9 THz counts as that, but for a saddle's unstable one. Diffusion is that of a walk on the listed hops. A hop with no prefactor of its own takes that of r²SCAN's limiting one, and a form with no vibrations of its own takes the entropy of r²SCAN's lowest. The walk's count of parallel paths can be threefold off. The temperatures stand for a working chip, an accelerated test and the hottest step in making its wiring, at zero pressure. The current's force isn't calculated here. Lengths are in Å, volumes in Å³, charges in e and moments in μB. Bader charges are rough, and are left out where the program found their basins unstable.", "search": {"about": "The potential tried the extra atom's hops, alone and in exchange with a neighbour. The defect could have at most two further misplaced atoms or empty sites, within about 5 Å, and no deeper than 1.6 Å. It sought no saddle over 7 eV. r²SCAN screened the likely hops by single points, and refined the lowest routes by climbing-image elastic bands.", "on the potential": {"forms": 3, "elastic bands": 10}, "in r²SCAN": {"single points": 3, "relaxations": 1, "elastic bands": 1}}, "supercell": [[11.9321, 0.0, 0.0], [0.0, 11.9321, 0.0], [0.0, 0.0, 24.0]], "top layers of the clean face, in r²SCAN": {"Al": {"mean Bader charge": 1.74}, "Ru": {"mean Bader charge": -2.74}}, "forms, with energies over each method's lowest": [{"form": 1, "energy, eV": {"r²SCAN": 0.0, "PBEsol": 0.0, "RPBE": 0.0}, "in r²SCAN": {"parts": [{"part": "Ru adatom", "height over the top": 1.56, "straight beneath": "Ru, 3.0 down", "neighbours": {"Al": "4 at 2.46", "Ru": "1 at 2.98"}, "Bader charge": -2.2}], "structure": {"elements, in order": "Al32Ru16Al32Ru33", "positions": [[1.4915, 1.4915, 6.5], [1.4915, 1.4915, 9.483], [1.4915, 4.4745, 6.5], [1.4915, 4.4745, 9.483], [1.4915, 7.4576, 6.5], [1.4915, 7.4576, 9.483], [1.4915, 10.4406, 6.5], [1.4915, 10.4406, 9.483], [4.4745, 1.4915, 6.5], [4.4745, 1.4915, 9.483], [4.4745, 4.4745, 6.5], [4.4745, 4.4745, 9.483], [4.4745, 7.4576, 6.5], [4.4745, 7.4576, 9.483], [4.4745, 10.4406, 6.5], [4.4745, 10.4406, 9.483], [7.4576, 1.4915, 6.5], [7.4576, 1.4915, 9.483], [7.4576, 4.4745, 6.5], [7.4576, 4.4745, 9.483], [7.4576, 7.4576, 6.5], [7.4576, 7.4576, 9.483], [7.4576, 10.4406, 6.5], [7.4576, 10.4406, 9.483], [10.4406, 1.4915, 6.5], [10.4406, 1.4915, 9.483], [10.4406, 4.4745, 6.5], [10.4406, 4.4745, 9.483], [10.4406, 7.4576, 6.5], [10.4406, 7.4576, 9.483], [10.4406, 10.4406, 6.5], [10.4406, 10.4406, 9.483], [0.0, 0.0, 7.9915], [0.0, 2.983, 7.9915], [0.0, 5.9661, 7.9915], [0.0, 8.9491, 7.9915], [2.983, 0.0, 7.9915], [2.983, 2.983, 7.9915], [2.983, 5.9661, 7.9915], [2.983, 8.9491, 7.9915], [5.9661, 0.0, 7.9915], [5.9661, 2.983, 7.9915], [5.9661, 5.9661, 7.9915], [5.9661, 8.9491, 7.9915], [8.9491, 0.0, 7.9915], [8.9491, 2.983, 7.9915], [8.9491, 5.9661, 7.9915], [8.9491, 8.9491, 7.9915], [1.5036, 1.4793, 12.429], [1.4049, 1.5777, 15.3509], [1.5037, 4.4868, 12.4289], [1.4056, 4.3885, 15.3508], [1.4982, 7.4582, 12.4412], [1.4804, 7.4451, 15.2356], [1.4984, 10.4399, 12.4411], [1.4806, 10.4529, 15.2356], [4.4754, 1.4847, 12.4412], [4.4621, 1.5026, 15.2357], [4.4752, 4.4812, 12.4412], [4.4622, 4.4635, 15.2356], [4.4674, 7.4504, 12.4565], [4.4613, 7.4443, 15.2404], [4.4674, 10.4478, 12.4566], [4.4612, 10.4538, 15.2405], [7.4568, 1.4846, 12.4412], [7.4699, 1.5025, 15.2357], [7.4569, 4.4813, 12.4412], [7.47, 4.4635, 15.2355], [7.4648, 7.4504, 12.4565], [7.4708, 7.4443, 15.2404], [7.4648, 10.4479, 12.4567], [7.4709, 10.4539, 15.2404], [10.4285, 1.4793, 12.4289], [10.5273, 1.578, 15.351], [10.4285, 4.4867, 12.4289], [10.5265, 4.3881, 15.3509], [10.4338, 7.4583, 12.4412], [10.4517, 7.4452, 15.2357], [10.4337, 10.4398, 12.4412], [10.4516, 10.4529, 15.2357], [0.0, -0.0039, 10.9646], [0.0, 0.0107, 13.9682], [0.0, 2.983, 10.9443], [0.0001, 2.9832, 13.8143], [0.0, 5.97, 10.9645], [-0.0001, 5.9551, 13.9683], [0.0, 8.9491, 10.9747], [0.0, 8.9491, 14.0077], [2.986, -0.0029, 10.9692], [2.9562, 0.0268, 14.0369], [2.9869, 2.983, 10.9646], [2.9721, 2.9829, 13.9682], [2.986, 5.969, 10.9692], [2.9564, 5.9394, 14.0367], [2.9872, 8.9491, 10.9746], [2.9785, 8.949, 14.0093], [5.9661, -0.0042, 10.9746], [5.966, 0.0044, 14.0095], [5.9661, 2.983, 10.9747], [5.9661, 2.983, 14.0077], [5.9661, 5.9702, 10.9746], [5.966, 5.9616, 14.0092], [5.9661, 8.9491, 10.9831], [5.9661, 8.9491, 14.0213], [8.9461, -0.003, 10.9691], [8.9759, 0.0268, 14.037], [8.9453, 2.983, 10.9646], [8.9599, 2.9828, 13.9681], [8.9462, 5.969, 10.9692], [8.9758, 5.9393, 14.0369], [8.945, 8.9491, 10.9746], [8.9536, 8.949, 14.0094], [0.0003, 2.9836, 16.794]]}}}], "hops, with energies likewise": [{"hop": 1, "from form": 1, "to form": 1, "moves": ["Ru goes 2.98 Å"], "saddle, eV": {"r²SCAN": 1.39, "PBEsol": 1.52, "RPBE": 1.41}, "r²SCAN Vineyard prefactor from form 1, THz": 1.5}], "directions": {"in any direction": {"the hops in one period of r²SCAN's route, each in some orientation and sense": [1], "limiting hop": {"r²SCAN": 1, "PBEsol": 1, "RPBE": 1}, "migration barrier, eV": {"r²SCAN": 1.39, "PBEsol": 1.52, "RPBE": 1.41, "spread": "0.13 eV, or 9% of their mean size"}, "activation energy, with its formation, eV": {"r²SCAN": 3.23, "PBEsol": 3.36, "RPBE": 2.78, "spread": "0.58 eV, or 18% of their mean size"}, "rates": {"r²SCAN unstable mode, i THz": 2.7, "r²SCAN Vineyard prefactor from form 1, in the fixed cell, THz": 1.5, "log10 of the passages over one such saddle each way, per second, over the number of defects in the lowest form": {"100 °C": {"r²SCAN": -6.6, "PBEsol": -8.3, "RPBE": -6.9, "spread": 1.7}, "300 °C": {"r²SCAN": -0.1, "PBEsol": -1.2, "RPBE": -0.2, "spread": 1.1}, "400 °C": {"r²SCAN": 1.7, "PBEsol": 0.8, "RPBE": 1.6, "spread": 0.9}}}, "log10 of the defect's own diffusion coefficient at 300 °C, in cm²/s": {"r²SCAN": -15.1, "PBEsol": -16.2, "RPBE": -15.3}, "log10 of δD, in cm³/s": {"100 °C": {"r²SCAN": -53.3, "PBEsol": -55.0, "RPBE": -47.2, "spread": 7.8}, "300 °C": {"r²SCAN": -38.1, "PBEsol": -39.2, "RPBE": -34.1, "spread": 5.1}, "400 °C": {"r²SCAN": -33.8, "PBEsol": -34.8, "RPBE": -30.5, "spread": 4.3}}, "limiting saddle, in r²SCAN": {"moving atoms": [{"element": "Ru", "off the straight line": 0.07, "neighbours": {"Al": "2 at 2.27", "Ru": "2 at 3.21"}, "Bader charge": -1.35, "moment": 1.0}], "structure": {"elements, in order": "Al32Ru16Al32Ru33", "positions": [[1.4915, 1.4915, 6.5], [1.4915, 1.4915, 9.483], [1.4915, 4.4745, 6.5], [1.4915, 4.4745, 9.483], [1.4915, 7.4576, 6.5], [1.4915, 7.4576, 9.483], [1.4915, 10.4406, 6.5], [1.4915, 10.4406, 9.483], [4.4745, 1.4915, 6.5], [4.4745, 1.4915, 9.483], [4.4745, 4.4745, 6.5], [4.4745, 4.4745, 9.483], [4.4745, 7.4576, 6.5], [4.4745, 7.4576, 9.483], [4.4745, 10.4406, 6.5], [4.4745, 10.4406, 9.483], [7.4576, 1.4915, 6.5], [7.4576, 1.4915, 9.483], [7.4576, 4.4745, 6.5], [7.4576, 4.4745, 9.483], [7.4576, 7.4576, 6.5], [7.4576, 7.4576, 9.483], [7.4576, 10.4406, 6.5], [7.4576, 10.4406, 9.483], [10.4406, 1.4915, 6.5], [10.4406, 1.4915, 9.483], [10.4406, 4.4745, 6.5], [10.4406, 4.4745, 9.483], [10.4406, 7.4576, 6.5], [10.4406, 7.4576, 9.483], [10.4406, 10.4406, 6.5], [10.4406, 10.4406, 9.483], [0.0, 0.0, 7.9915], [0.0, 2.983, 7.9915], [0.0, 5.9661, 7.9915], [0.0, 8.9491, 7.9915], [2.983, 0.0, 7.9915], [2.983, 2.983, 7.9915], [2.983, 5.9661, 7.9915], [2.983, 8.9491, 7.9915], [5.9661, 0.0, 7.9915], [5.9661, 2.983, 7.9915], [5.9661, 5.9661, 7.9915], [5.9661, 8.9491, 7.9915], [8.9491, 0.0, 7.9915], [8.9491, 2.983, 7.9915], [8.9491, 5.9661, 7.9915], [8.9491, 8.9491, 7.9915], [1.4873, 1.5092, 12.4526], [1.4166, 1.5136, 15.2671], [1.4873, 4.4568, 12.4526], [1.4166, 4.4525, 15.2671], [1.509, 7.4612, 12.4299], [1.4869, 7.4571, 15.2336], [1.509, 10.437, 12.4299], [1.4869, 10.4411, 15.2336], [4.4746, 1.4958, 12.4614], [4.4746, 1.497, 15.2581], [4.4746, 4.4703, 12.4614], [4.4746, 4.4691, 15.2581], [4.4746, 7.4449, 12.4534], [4.4746, 7.4452, 15.2399], [4.4746, 10.4533, 12.4534], [4.4746, 10.453, 15.24], [7.4617, 1.5092, 12.4526], [7.5325, 1.5136, 15.2672], [7.4618, 4.4568, 12.4526], [7.5325, 4.4524, 15.2671], [7.4401, 7.4612, 12.4299], [7.4622, 7.4571, 15.2336], [7.4401, 10.437, 12.4299], [7.4622, 10.4411, 15.2336], [10.4406, 1.4799, 12.4287], [10.4406, 1.3281, 15.3073], [10.4406, 4.4862, 12.4287], [10.4405, 4.6379, 15.3072], [10.4406, 7.4674, 12.4133], [10.4407, 7.4694, 15.2032], [10.4406, 10.4308, 12.4133], [10.4406, 10.4288, 15.2032], [0.0055, 0.0013, 10.9634], [0.0098, -0.0192, 13.9568], [0.0018, 2.983, 10.9748], [-0.0658, 2.983, 13.988], [0.0055, 5.9647, 10.9634], [0.0098, 5.9853, 13.9568], [0.0068, 8.9491, 10.9618], [0.0074, 8.9491, 13.9828], [2.9853, 0.0067, 10.9768], [2.9717, 0.0149, 14.0258], [2.9876, 2.983, 10.9795], [2.9657, 2.983, 14.0399], [2.9853, 5.9594, 10.9768], [2.9717, 5.9511, 14.0257], [2.992, 8.9491, 10.971], [2.9874, 8.9491, 14.0096], [5.9638, 0.0067, 10.9768], [5.9774, 0.0149, 14.0258], [5.9615, 2.983, 10.9795], [5.9834, 2.983, 14.0399], [5.9638, 5.9594, 10.9768], [5.9774, 5.9511, 14.0257], [5.9572, 8.9491, 10.971], [5.9617, 8.9491, 14.0095], [8.9436, 0.0013, 10.9634], [8.9393, -0.0192, 13.9568], [8.9473, 2.983, 10.9749], [9.0149, 2.983, 13.9879], [8.9436, 5.9647, 10.9634], [8.9393, 5.9853, 13.9568], [8.9423, 8.9491, 10.9618], [8.9417, 8.9491, 13.9828], [-1.4914, 2.983, 16.8649]]}}}}, "for reference, copper's adatom on (111), calculated alike": {"migration barrier, eV": {"r²SCAN": 0.05, "PBEsol": 0.05, "RPBE": 0.05}, "activation energy, with its formation, eV": {"r²SCAN": 0.94, "PBEsol": 0.99, "RPBE": 0.75}}, "doubts": ["Some of these results are doubtful; see the notes after them."], "notes_on_the_results": {"doubts": ["The search found other magnetic states, lower by up to 0.07 eV in r²SCAN. Their energies are used, but their structures weren't relaxed again. r²SCAN tends to overstate metals' magnetism.", "Among the single defects, which set the chemical potentials: The search found other magnetic states, lower by up to 0.48 eV in r²SCAN, 0.15 eV in PBEsol and 0.24 eV in RPBE. Their energies are used, but their structures weren't relaxed again. r²SCAN tends to overstate metals' magnetism."]}, "run_times": ["r²SCAN relaxation of the crystal, and its stresses in each functional, in the DFT code (2 atoms): 25 s on 16 vCPUs (AMD EPYC).", "r²SCAN relaxation of the clean face in the DFT code (7 atoms): 7 s on 16 vCPUs (AMD EPYC).", "r²SCAN relaxation (112 atoms): 20 s on 16 vCPUs (AMD EPYC).", "r²SCAN single point, with a search for lower electronic states, in the DFT code (112 atoms): 374 s on 16 vCPUs (AMD EPYC).", "PBEsol single point, with a search for lower electronic states, in the DFT code (112 atoms): 215 s on 16 vCPUs (AMD EPYC).", "RPBE single point, with a search for lower electronic states, in the DFT code (112 atoms): 230 s on 16 vCPUs (AMD EPYC).", "r²SCAN vibrations in the DFT code, 3 runs (112 to 113 atoms): 18 to 207 s each on one H200.", "search for forms and paths on a learned potential (113 atoms): 345 s on 16 vCPUs (AMD EPYC).", "r²SCAN single points on proposed structures in the DFT code (113 atoms): 178 s on 16 vCPUs (AMD EPYC).", "r²SCAN relaxation (113 atoms): 13 s on one H200.", "r²SCAN climbing-image elastic band in the DFT code (113 atoms): 33 s on one H200.", "r²SCAN single point, with a search for lower electronic states, in the DFT code, 2 runs (113 atoms): 25 to 32 s each on one H200.", "PBEsol single point, with a search for lower electronic states, in the DFT code, 2 runs (113 atoms): 24 s each on one H200.", "RPBE single point, with a search for lower electronic states, in the DFT code, 2 runs (113 atoms): 21 to 22 s each on one H200."]}